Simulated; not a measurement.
{"formula": "ZrIn2", "space_group": "Cmmm", "property": "plasma frequency and Fermi velocity", "method": {"name": "r²SCAN", "program": "The DFT code and BoltzTraP2 26.3.1", "known_error": "In our tests on 28 metals, its plasma frequencies missed the measured ones by 13% in the median and were mostly too high, most of all in the magnets Fe and FeSn, at 1.7 and 2.6 times the measured."}, "notes": ["BoltzTraP2 interpolated the bands from 650 irreducible k-points. The sums over the Fermi surface are at 300 K, without spin–orbit coupling. The plasma frequency is Drude's, unscreened. All electrons are taken to have one mean free path λ, which isn't calculated. Correlations that make electrons heavier are left out."], "structure": {"cell": {"a": 4.337, "b": 13.712, "c": 4.475}, "sites": [["Zr", "4i", 0, 0.3456, 0], ["In", "2a", 0, 0, 0], ["In", "2c", 0.5, 0, 0.5], ["In", "4j", 0, 0.1762, 0.5]], "relaxed_in": "r²SCAN", "starting_structure": "a calculated one from the Alexandria database"}, "values": {"plasma_frequency_eV": 3.72, "rms_fermi_velocity_1e5_m_per_s": 5.83, "resistivity_times_mean_free_path_1e-16_ohm_m2": 21.9, "lowest_plasma_frequency_eV": 2.98, "highest_plasma_frequency_eV": 4.06, "resistivity_times_mean_free_path_along_best_axis_1e-16_ohm_m2": 18.0, "resistivity_times_mean_free_path_along_worst_axis_1e-16_ohm_m2": 33.7}, "ground_state": {"method": "r²SCAN", "program": "dft", "energy_above_hull_meV_per_atom": 0, "magnetic_order": "none"}, "notes_on_the_results": {"notes": ["The plasma frequency is 4.06 eV along b, 4.02 along a and 2.98 along c, with a root mean square of 3.72. On their own k-mesh, these sums have 0.35 states per eV and atom at the Fermi level.", "The resistivity times λ is 18.0 × 10⁻¹⁶ Ω m² along a, 19.4 along b and 33.7 along c, with a harmonic mean of 21.9."]}, "run_times": {"this_property": ["r²SCAN single point with band energies (6 atoms, 324 k-points, bands at 116 k-points): 15 s on 4 vCPUs (AMD EPYC).", "r²SCAN single point with band energies, 4 runs (6 atoms, 324 k-points): from 8 s (bands at 264 k-points) to 10 s (bands at 650 k-points) on 16 vCPUs (AMD EPYC), summing to 34 s.", "BoltzTraP2, band interpolation and Boltzmann transport, 3 runs (6 atoms, 4 bands): from 5 s (116 irreducible k-points) to 7 s (650 irreducible k-points) on 4 vCPUs (AMD EPYC), summing to 18 s.", "Together these used 11 vCPU-minutes."]}}